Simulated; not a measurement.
{"material": "amorphous Hf₇₃Lu₁₆Al₁₁ oxynitride with 50% N", "nominal_atomic_percent": {"Al": 4.41, "Hf": 29.29, "Lu": 6.42, "N": 29.94, "O": 29.94}, "how_its_cells_were_made": "The learned potential PET-MAD-S 1.6 cooled 6 melts of about 98 atoms (starting temperature 4100 to 4400 K) at 91 to 98 K/ps, with its pressure corrected to DFT's, to 45% of their starting temperature, and then to 300 K in a few ps. VASP, in r²SCAN+rVV10 without spin, then relaxed each glass's atoms and volume at 0 K. Springs kept the hot anions from pairing. So fast a quench leaves more disorder than a real glass has, and the composition may really crystallise or unmix.", "cell": "Number 6 of 6. One cell's values scatter about the glass's.", "atoms_in_the_cell": {"Al": 4, "Hf": 28, "Lu": 7, "N": 29, "O": 29}, "structure": {"method": "A learned potential's quench, last relaxed in r²SCAN+rVV10 by our DFT code.", "cubic_cell_side_angstrom": 10.746, "positions_angstrom": {"Al": [[4.33, 7.27, 4.28], [6.11, 9.92, 7.48], [0.04, 10.22, 2.63], [4.43, 1.17, 9.12]], "Hf": [[8.84, 1.52, 2.45], [5.51, 10.62, 4.37], [1.2, 3.93, 10.03], [2.45, 5.85, 1.55], [5.14, 7.44, 1.55], [10.16, 1.98, 7.94], [2.5, 8.94, 9.94], [3.49, 7.92, 7.0], [6.92, 4.7, 2.79], [10.49, 7.01, 0.06], [1.18, 1.67, 4.66], [0.22, 0.57, 0.08], [7.38, 7.19, 9.03], [2.82, 9.61, 2.87], [2.59, 0.27, 7.23], [7.91, 9.14, 1.81], [7.74, 0.52, 9.81], [8.7, 3.51, 10.72], [9.98, 7.29, 3.27], [4.63, 3.08, 4.3], [0.08, 4.02, 2.31], [3.55, 5.96, 9.28], [6.95, 2.32, 7.23], [0.66, 6.22, 7.73], [8.74, 10.51, 5.17], [10.25, 9.12, 8.33], [5.85, 1.22, 1.68], [2.6, 3.42, 7.33]], "Lu": [[5.4, 3.97, 10.44], [2.06, 5.53, 4.75], [7.25, 7.51, 5.01], [5.9, 5.15, 6.8], [0.87, 8.74, 5.47], [2.94, 1.96, 1.58], [9.52, 4.72, 5.6]], "N": [[1.59, 0.22, 1.72], [9.85, 9.5, 6.42], [0.3, 4.21, 7.96], [1.72, 6.41, 10.22], [3.52, 4.12, 5.68], [0.64, 5.94, 2.54], [3.58, 6.08, 3.17], [9.71, 0.19, 9.09], [1.59, 8.77, 7.72], [6.18, 0.7, 8.49], [8.56, 8.84, 3.81], [1.9, 3.89, 1.28], [4.29, 0.61, 2.87], [4.87, 8.8, 3.42], [10.22, 2.36, 1.0], [9.21, 7.61, 1.45], [2.7, 6.02, 7.38], [3.13, 3.98, 9.36], [7.15, 0.49, 3.25], [0.85, 8.74, 3.27], [0.18, 6.51, 5.78], [3.73, 1.79, 7.55], [8.37, 2.54, 8.98], [9.59, 7.19, 8.97], [2.99, 10.74, 9.39], [9.41, 10.51, 1.34], [1.15, 1.78, 6.67], [5.47, 3.28, 2.26], [10.19, 0.78, 3.88]], "O": [[0.33, 3.69, 4.37], [4.44, 9.79, 6.76], [4.38, 5.83, 0.52], [2.66, 2.52, 3.62], [0.89, 2.02, 9.5], [3.28, 8.46, 1.14], [7.25, 9.08, 8.59], [5.7, 5.97, 8.94], [5.69, 1.73, 5.45], [7.46, 6.73, 7.05], [7.75, 4.02, 6.51], [2.24, 10.6, 5.01], [0.49, 9.04, 10.38], [4.66, 1.87, 0.01], [6.65, 7.8, 0.36], [2.78, 7.76, 5.08], [10.18, 4.92, 0.19], [4.04, 8.01, 8.98], [8.69, 3.61, 2.77], [5.78, 3.51, 8.28], [7.24, 4.75, 0.55], [6.37, 6.68, 2.95], [6.87, 9.76, 5.86], [8.59, 5.95, 4.16], [8.75, 1.45, 6.46], [6.06, 4.51, 4.6], [6.62, 10.37, 0.57], [5.15, 7.08, 5.83], [7.56, 1.95, 0.69]]}}, "density": {"method": "The volume that VASP's r²SCAN+rVV10 gave after the learned potential's quench.", "known_error": "It was 4% from the measured density (root mean square) in 45 oxide glasses and dense films.", "g_per_cm3": 9.64}, "thermal_conductivity": {"method": "Calculated by the harmonic theory of Allen and Feldman, in r²SCAN+rVV10 without spin, by our plane-wave PAW DFT code. That relaxed the cell's atoms again at its volume, to 0.003 eV/Å, and found its force constants by perturbation theory, at 500 eV and Γ. They were interpolated to 4×4×4 wavevectors, with the long-ranged forces of the Born charges. A mode's diffusivity sums its couplings to the others by the heat flux, and we gave that sum's delta function a Gaussian's standard deviation of 1.1 meV, which is four spacings of the lower half of the modes. The modes have Bose–Einstein statistics, and the structure is frozen at every temperature. Anharmonicity, the long free paths of sound waves, any electrons' heat and a film's interfaces are left out.", "known_error": "It usually reads low, and it failed its check on films. For about 55 bulk oxide glasses at room temperature, it gave a median 0.8 of the measured value, and 0.65 to 1.1 for eight in ten. About a quarter of those were measured as diffusivities, which we multiplied by our own heat capacities. For 19 oxide and nitride films the median was 0.8 too, but that range was 0.5 to 1.6, and it predicted the changes between one laboratory's films no better than assuming none. In–Zn and In–Ga–Zn oxides read 0.45 to 0.75, and no oxide of Hf or Zr could be checked. Other temperatures are nearly unchecked, and the cold values can be much lower still, as Si₃N₄'s was at 100 K.", "at_300_k_w_per_m_k": 0.775, "along_x_y_and_z_at_300_k_w_per_m_k": [0.752, 0.771, 0.803], "by_temperature_w_per_m_k": {"100 K": 0.398, "150 K": 0.532, "200 K": 0.638, "250 K": 0.718, "300 K": 0.775, "400 K": 0.848, "500 K": 0.889, "600 K": 0.913}}, "dielectric_response": {"method": "Perturbation theory in r²SCAN+rVV10 by our DFT code, on a shifted 2×2×2 mesh, with the ions' part from the harmonic modes at Γ. One soft mode can dominate that part in a cell.", "known_error": "These weren't themselves checked against measurements. In 356 oxide cells both constants were a median 2% above those of a method in VASP, whose static constant erred by about 25% against measured oxides. That one was 1.6 to 1.8 times too high for five of nine films with much La or Zr, and only 0.4 to 0.6 of the four highest measured constants, those of Nb₂O₅, SrTa₂O₆, LaLuO₃ and a bismuth borate.", "electronic_dielectric_constant": 5.85, "static_dielectric_constant": 26.0, "mean_born_charges_e": {"Al": 2.9, "Hf": 4.8, "Lu": 3.84, "N": -3.24, "O": -2.72}}, "run_times": ["r²SCAN+rVV10 relaxation, perturbation theory with a field and Allen–Feldman sums in our DFT code (97 atoms): 589 s on 16 vCPUs (AMD EPYC)."]}